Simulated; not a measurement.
{"formula": "NiIr3", "space_group": "P-6m2", "property": "Bader charges", "method": {"name": "r²SCAN, with Bader's analysis of the density", "program": "our DFT code", "known_error": "In our tests on over 100 crystals, our DFT code's and VASP's mean charges of an element differed by 0.01 e in the median, and by about 0.3 e at most, in perchlorates, where our DFT code's match a calculation with all the electrons."}, "notes": ["Sites are numbered by element in the order of the structure's list, and are given only where an element's atoms differ by 0.05 e or more.", "A Bader charge is not an oxidation state: in a salt it's usually smaller, and in an alloy it also counts how the atoms share the space.", "Our own script averages the atoms' charges, and gives any maximum of the density on a bond between two like atoms of a non-metal or metalloid to those atoms.", "Electrons between the atoms, as in an electride, count as an atom's unless the density has a maximum there.", "The values leave out spin–orbit coupling.", "The remaining notes are on the crystal's structure and ground state.", "r²SCAN can give a metal moments that are too large, or that the real one lacks, and can choose the wrong order."], "structure": {"cell": {"a": 2.705, "c": 8.523}, "sites": [["Ni", "1a", 0, 0, 0], ["Ir", "1b", 0, 0, 0.5], ["Ir", "2h", "1/3", "2/3", 0.24]], "relaxed_in": "r²SCAN", "starting_structure": "a calculated one from the Alexandria database"}, "values": {"mean_charges_e": {"Ni": 0.3, "Ir": -0.1}, "charges_of_unlike_sites_e": {"Ir1": 0.01, "Ir2": -0.16}, "mean_basin_volumes_Å3": {"Ni": 10.3, "Ir": 14.6}}, "ground_state": {"method": "r²SCAN", "program": "our DFT code", "energy_above_hull_meV_per_atom": 86, "magnetic_order": "antiferromagnetic"}, "notes_on_the_results": {"notes": ["The remaining notes are on the crystal's structure and ground state.", "Another structure of this formula, one from the Materials Project in space group I4/mmm, lies 67 meV per atom below the crystal."]}, "run_times": {"this_property": ["Our DFT code, r²SCAN single point with Bader charges (8 atoms, 972 k-points, spin-polarised): 2.6 min on 4 vCPUs (Intel Xeon)."]}}